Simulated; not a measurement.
{"formula": "Cu2ZnGeSe2S2", "space_group": "Fmm2", "property": "surface energy and band edges", "of": {"face": "(0 1 0)", "terminations": ["ZnGeS2, with Cu2Se2 at 1.93 Å beneath it as cut", "Cu2Se2, with ZnGeS2 at 1.93 Å beneath it as cut"]}, "method": {"name": "r²SCAN on a slab, with HSE06 for the band edges that are marked so", "program": "dft", "known_error": "In our tests on ten faces, ionisation energies were on average 0.4 eV off in HSE06 and 0.8 in r²SCAN, and up to 1.1 and 1.7 too low (MgO), and seven faces' affinities 0.3 and 0.4 eV off on average, and up to 0.9 and 1.2; the surface energy is untested."}, "notes": ["The band edges given are the crystal's own.", "Broken Ge–Se bonds may be left dangling, and a face that rebonds can have a far lower energy and other band edges.", "The surface stress is rough: in our test on one face of a metal, it went from 0.8 to 1.9 N/m with the mesh and the thickness.", "The cut breaks 4.8 Cu–S (2.27 Å), 2.4 Ge–Se (2.38 Å) and 2.4 Zn–Se (2.46 Å) bonds per nm², for the two new faces together.", "The slab's two sides differ, so its energy and stress are their means, and any pair of numbers is in the order of the terminations.", "The slab is bare and stoichiometric. A learned potential (PET-OMat) chose its cut and starting positions, from which r²SCAN relaxed it, with its middle held. A reconstruction may have been missed.", "The remaining notes are on the crystal's structure and ground state.", "r²SCAN puts Cu's and Ag's filled d levels too high, so such a compound's gap is typically 0.6 to 1.1 eV too narrow, and can close."], "caution": "Some of these results are doubtful; see the notes after them.", "structure": {"cell": {"a": 7.619, "b": 7.723, "c": 10.919}, "sites": [["Cu", "8b", 0.25, 0.25, 0], ["Zn", "4a", 0, 0, 0.2289], ["Ge", "4a", 0, 0, 0.7338], ["Se", "8c", 0, 0.2466, 0.8647], ["S", "8d", 0.2404, 0, 0.6087]], "relaxed_in": "r²SCAN", "starting_structure": "a calculated one from the Materials Project", "slab": {"atoms": 40, "thickness_A": 19.3, "surface_cell": {"a": 6.66, "b": 6.66, "gamma": 110.2}}}, "values": {"mean_surface_energy_J_per_m2": 0.52, "ionisation_energy_eV": [5.39, 5.43], "electron_affinity_eV": [4.99, 5.03], "ionisation_energy_hse06_eV": [5.67, 5.86], "electron_affinity_hse06_eV": [4.53, 4.72], "work_function_eV": [5.48, 5.52], "mean_tensile_surface_stress_averaged_over_directions_N_per_m": 0.9, "outer_atoms_move_out_from_slab_middle_A": [{"Ge": 0.28, "S": 0.05, "Zn": -0.4}, {"Se": {"least": -0.02, "greatest": 0.35}, "Cu": -0.57}]}, "ground_state": {"method": "r²SCAN", "program": "dft", "energy_above_hull_meV_per_atom": 16, "magnetic_order": "none"}, "notes_on_the_results": {"notes": ["The slab has no gap, because its faces have states of their own or charge passes between them. Moments or a larger reconstruction could open a gap and lower the energy.", "HSE06 was run on a mesh that is coarse for a slab with no gap, so its band edges are less sure.", "The remaining notes are on the crystal's structure and ground state.", "Another structure of this formula, one from the Materials Project in space group Pmn2_1, lies 9 meV per atom below the crystal."]}, "run_times": {"this_property": ["The learned potential PET-OMat, first guess at the structure, which DFT may not use (8 atoms): 9 s on 4 vCPUs (AMD EPYC).", "The learned potential PET-OMat, screening and relaxations of candidate slabs, 4 runs (at most 128 atoms): from 31 s (1 face) to 4.6 min (13 faces) on 16 vCPUs (AMD EPYC), summing to 7.0 min.", "r²SCAN single point, 18 runs: from 18 s (8 atoms, 1,458 k-points) to 7.4 min (80 atoms, 54 k-points, cell with vacuum) on 16 vCPUs (AMD EPYC), summing to 26 min.", "r²SCAN single point, 5 runs: from 20 s (8 atoms, 225 k-points) to 57 s (24 atoms, 16 k-points, cell with vacuum) on 4 vCPUs, summing to 2.8 min.", "r²SCAN relaxation in a fixed cell, 7 runs (cell with vacuum): from 21 s (24 atoms, 16 k-points, 4 steps) to 3.6 min (80 atoms, 12 k-points, 7 steps) on 16 vCPUs (AMD EPYC), summing to 8.3 min.", "HSE06 single point with band energies (8 atoms, 5×5×5 k-mesh, bands at 3 k-points): 50 s on 16 vCPUs (AMD EPYC).", "r²SCAN single point with band energies, 2 runs (8 atoms, bands at 1 k-point): 14 s (5×5×5 k-mesh) and 15 s (128 k-points) on 4 vCPUs (AMD EPYC).", "r²SCAN single point with band energies, 2 runs (cell with vacuum): 79 s (40 atoms, 25 k-points, bands at 20 k-points) and 3.2 min (80 atoms, 15 k-points, bands at 17 k-points) on 16 vCPUs (AMD EPYC).", "HSE06 single point, 3 runs (cell with vacuum): from 62 s (24 atoms, 9 k-points) to 2.7 min (48 atoms, 6 k-points) on 16 vCPUs (AMD EPYC), summing to 5.3 min.", "Together these used 14 vCPU-hours.", "These runs were for 5 cuts of its faces together."]}}